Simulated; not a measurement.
{"formula": "C4H12Br4CuN2", "space_group": "C2/c", "property": "orbital make-up of the electronic states", "method": {"name": "r²SCAN+rVV10, with Löwdin's projections of the states", "program": "our DFT code", "known_error": "In our tests on 61 crystals, our DFT code and VASP agreed within 0.05 eV on a centre and 1 point on a share nine times in ten, but another choice of orbitals often changes a share by 10 to 60% of itself, and typically moves a centre by 0.1 eV, or by 0.3 for an early metal's d and 0.7 for a metal's p."}, "notes": ["Our DFT code projects the states on free atoms' orbitals, made orthogonal by Löwdin's method, and our own script averages over energy, so counts and shares are approximate.", "A shell's centre is the mean energy of the middle 80% of its filled states, over all its element's atoms, and its marks are the means around their 10% and 90% points. Its count includes its share of the bonds, so a formally empty shell has one too.", "Energies are from the valence-band top, and states are counted down to −12 eV. A shell may have gaps between its marks, so its centre is a mean and needn't be a level. Weight in a distant band can pull a mark far out, and the centre too.", "The shares of the highest filled and the lowest empty state are means over any states that are degenerate with them. Those within 0.3 eV can differ, since a flatter band nearby can outweigh that state.", "The rest of the states lies in shells that aren't named, such as most elements' outer s, or in no orbital, as between the atoms. Most metals' empty p shells aren't projected on, so their neighbours' counts and shares take in part of that weight.", "These states are calculated without spin–orbit coupling, which would split Br 4p.", "The remaining notes are on the crystal's structure and ground state.", "r²SCAN binds monovalent Cu in halides too weakly against divalent Cu and the metal, by 0.3 to 0.5 eV for each Cu atom in our tests against measurement. So it makes the real CuCl, CuBr and CuI unstable, and halides with less Cu too stable.", "Without a U, the gap in r²SCAN+rVV10 of a compound with moments on an open d shell can be several times too narrow.", "r²SCAN+rVV10 can choose the wrong magnetic order, or give one to a crystal that really has none."], "caution": "Some of these results are doubtful; see the notes after them.", "structure": {"cell": {"a": 15.113, "b": 5.719, "c": 13.257, "beta": 94.15}, "sites": [["N", "8f", 0.3278, 0.1407, 0.0468], ["H", "8f", 0.1063, 0.2088, 0.0716], ["H", "8f", 0.1285, 0.4966, -0.0563], ["H", "8f", 0.1485, 0.2288, 0.9039], ["H", "8f", 0.2409, 0.0089, 0.151], ["H", "8f", 0.217, 0.0788, 0.5235], ["H", "8f", 0.1908, 0.5876, 0.61], ["Cu", "4e", 0, -0.0772, 0.25], ["C", "8f", 0.2374, 0.0671, 0.0727], ["C", "8f", 0.173, 0.268, 0.0589], ["Br", "8f", 0.0427, 0.2543, 0.6001], ["Br", "8f", 0.1341, 0.12, 0.313]], "relaxed_in": "r²SCAN+rVV10", "starting_structure": "a measured one from the Crystallography Open Database"}, "values": {"filled_shells": {"N 2p": {"electrons_per_atom": 3.3, "centre_eV": -8.03, "lower_mark_eV": -10.3, "upper_mark_eV": -4.4}, "H 1s": {"electrons_per_atom": 0.6, "centre_eV": -6.27, "lower_mark_eV": -10.1, "upper_mark_eV": -4.2}, "Cu 3d": {"electrons_per_atom": 9.4, "centre_eV": -1.96, "lower_mark_eV": -3.2, "upper_mark_eV": -0.3}, "C 2p": {"electrons_per_atom": 2.8, "centre_eV": -5.9, "lower_mark_eV": -9.0, "upper_mark_eV": -4.2}, "Br 4p": {"electrons_per_atom": 5.6, "centre_eV": -1.43, "lower_mark_eV": -3.1, "upper_mark_eV": -0.3}}, "shares_within_0.3_eV_of_the_valence_band_top_percent": {"Br 4p": 66, "Cu 3d": 31, "the rest": 1}, "shares_within_0.3_eV_of_the_conduction_band_bottom_percent": {"Br 4p": 49, "Cu 3d": 48, "the rest": 2}, "shares_of_the_highest_filled_state_percent": {"Br 4p": 71, "Cu 3d": 27, "the rest": 1}, "shares_of_the_lowest_empty_state_percent": {"Br 4p": 49, "Cu 3d": 48, "the rest": 2}}, "ground_state": {"method": "r²SCAN+rVV10", "program": "our DFT code", "energy_above_hull_meV_per_atom": 109, "magnetic_order": "antiferromagnetic"}, "notes_on_the_results": {"notes": ["What a shell has below the lowest energy that is counted, as in the 2s bands of N, O and F, is left out, so its count can be short. That limit may run through a band here, so the marks and centres of N 2p and H 1s may depend on it.", "The remaining notes are on the crystal's structure and ground state.", "The crystal's relaxation moved far from the starting structure.", "Its volume ends 18% smaller and its cell's a ends 41% longer than in the measured structure from which it began. The calculation leaves out thermal and zero-point expansion."]}, "run_times": {"this_property": ["Our DFT code, r²SCAN+rVV10 single point with density of states (46 atoms, 108 k-points, 605-point k-mesh for the density of states, spin-polarised): 10 min on 16 vCPUs (Intel Xeon)."]}}